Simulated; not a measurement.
{"property": "binding energies and charge levels of a defect pair", "host": "litharge-type SnO", "formula": "SnO", "space_group": "P4/nmm", "defect": "In on a site of Sn next to a vacancy of Sn", "symbol": "In_Sn–v_Sn", "method": "The defects' values and the gaps are calculated by DFT, and not measured. The main ones are the hybrid HSE06's, with r²SCAN's beside them where those were obtained. The program is the DFT code, a plane-wave PAW code, at 420 eV, with one mean-value k-point in each supercell. In every functional the cell is held at r²SCAN's lattice, and the host's sites and the distances between them are r²SCAN's. At each charge r²SCAN relaxed many starts in the small cell (sites, bonds made or broken, spins and random moves), and the best of those in the main cell. HSE06 then relaxed the best few at the charges that might be stable, with further starts where a carrier might settle on one atom. Charged cells have Kumagai and Oba's correction (Phys. Rev. B 89, 195205), by our own code, with the static permittivity. Band edges are the perfect crystal's in the same functional, a hybrid's from a coarse mesh plus r²SCAN's change to a fine one, and they aren't shifted to the measured gap. As a check of the size, r²SCAN's lowest structures were relaxed again in the large cell. There is no spin–orbit coupling, dispersion term or vibrational energy. Each run's spin is collinear and fixed. Open shells with no net spin were tried only on dangling bonds in a covalent crystal, or where some moments had turned over by themselves. Holes on separate anions were mostly tried only with parallel spins, so their net spin is undecided.", "known_error": "Against 60 measured levels of pairs, most of them in Si and none a deep one in an oxide, this method's HSE06 missed by 0.09 eV on average and by at most 0.42, so close levels or spins may be in the wrong order, and 14 of the 60 came out metastable or at or beyond a band's edge. Against 18 measured binding energies HSE06 missed by 0.21 eV on average and by at most 0.74, nearly always binding too strongly. Other functionals' values weren't checked against measurements. Levels in wide-gap oxides and nitrides are probably less sure, since they move with the share of exact exchange. The large cell moved about 95% of r²SCAN's levels and bindings by 0.09 eV or less, though it tends to move a layered host's further. Searching 61 defects again, with three times the random moves, found a lower state in HSE06 for 5 of them, by 0.2 to 0.5 eV, and at 7 of 183 stable charges.", "definitions": "The two parts are nearest neighbours of their kinds of site, and an interstitial lies beside its partner or on an atom beside it. A binding energy is the separate parts' energy less the pair's, so it's positive where they attract. At a fixed charge the parts share it in the cheapest way that their counted states allow, which may leave a hole (h⁺) or an electron (e⁻) to the crystal. At a given Fermi level each has its own stable charge, and electrons come and go at that level. A neutral defect is the lowest of its neutral state and its charged ones with their carriers given to the crystal, at the band's edge or self-trapped. Each charge has the lowest sites, shape and spin that were found for it, so a level may join states on unlike sites. Levels are thermodynamic. Stable charges, structures and unlabelled values are HSE06's. A level at or just beyond an edge is of a localised state, and may lie inside the real gap, above all where HSE06's is too narrow. Another functional's values are for the same charges, from its own valence band, and may lie outside its own gap. They're left out where no such state was obtained in it, or its lowest isn't counted. A state isn't counted if a carrier has over 30% of its weight spread on the far half of the atoms, so shallow, hydrogen-like levels are missing, and such a donor or acceptor shows as charged across the gap. Nor is one in which the host breaks down at an extreme charge, by joining its anions with more holes than the parts bring or by further atoms leaving their sites, though most that have a milder charge's shape do count, as do most pairs with v_O at +2. Such states weren't searched in full. A state's energy is its cell's less the perfect cell's, with its electrons exchanged at the valence band's top and no reservoir for its atoms. Its nearest atoms are in Å from its middle. An atom's moment is the spin in its share of the cell, which can be a neighbour's dangling bond's. A small v is a vacancy.", "notes_with_values_in_HSE06_unless_they_name_another_method": ["Some of these results are doubtful; see the notes after them."], "band_gap_eV": {"HSE06": 0.61, "r2SCAN": 0.37}, "binding_energies": {"at_fixed_charge": [{"reaction": "In_Sn(-1) + v_Sn(-2) + 2 h⁺ → In_Sn–v_Sn(-1)", "binding_eV": {"HSE06": 0.27}}, {"reaction": "In_Sn(-1) + v_Sn(-2) → In_Sn–v_Sn(-3)", "binding_eV": {"HSE06": -0.29, "r2SCAN": -0.29, "r2SCAN_in_the_large_cell": -0.25}}], "by_fermi_level_in_HSE06": [{"fermi_level": "the valence band's top", "reaction": "In_Sn(-1) + v_Sn(-2) → In_Sn–v_Sn(-1) + 2 e⁻", "binding_eV": {"HSE06": 0.27}}, {"fermi_level": "mid-gap", "reaction": "In_Sn(-1) + v_Sn(-2) → In_Sn–v_Sn(-3)", "binding_eV": {"HSE06": -0.29}}, {"fermi_level": "the conduction band's bottom", "reaction": "In_Sn(-1) + v_Sn(-2) → In_Sn–v_Sn(-3)", "binding_eV": {"HSE06": -0.29}}], "between_neutral_defects_in_HSE06": {"binding_eV": {"HSE06": 0.27}, "with_their_carriers_in_the_crystal": ["In_Sn–v_Sn(-1)", "In_Sn(-1)", "v_Sn(-2)"]}}, "stable_charges_in_HSE06": [-1, -3], "charge_transition_levels": [{"transition": "(-1/-3)", "above_valence_band_eV": {"HSE06": 0.28}, "below_conduction_band_in_HSE06_eV": 0.34}], "levels_of_metastable_charges_between": [{"transition": "(-1/-2)", "above_valence_band_eV": {"HSE06": 0.33}, "below_conduction_band_in_HSE06_eV": 0.28}, {"transition": "(-2/-3)", "above_valence_band_eV": {"HSE06": 0.23}, "below_conduction_band_in_HSE06_eV": 0.39}], "parts_alone": {"In_Sn": {"stable_charges_in_HSE06": [-1], "charge_transition_levels": []}, "v_Sn": {"stable_charges_in_HSE06": [-2], "charge_transition_levels": []}}, "states": [{"method": "HSE06", "charge": -1, "stable_for_fermi_levels_eV": [0.0, 0.28], "net_spin_μB": 0, "structure": "One In lies on a 4-fold site of Sn, with 4 O at 2.14 to 2.31 Å. A 4-fold site of Sn is empty, 3.72 Å from the In.", "energy_eV": {"HSE06": 6456.894}, "of_which_Kumagai_Oba_correction_eV": 0.347, "nearest_atoms": ["In -0.01 -1.86 -0.04", "O -0.01 -0.17 1.29", "O -0.03 -3.81 1.17", "O 1.98 -1.95 1.11", "O -2.00 -1.93 1.13", "O 0.02 3.96 1.34", "O 2.15 1.84 1.30", "O -2.13 1.89 1.31"]}, {"method": "HSE06", "charge": -2, "stable_for_fermi_levels_eV": null, "net_spin_μB": 1, "structure": "One In lies on a 4-fold site of Sn, with 4 O at 2.16 to 2.38 Å. A 4-fold site of Sn is empty, 3.78 Å from the In. Its largest moments, in μB, are 0.15 on In.", "energy_eV": {"HSE06": 6457.222}, "of_which_Kumagai_Oba_correction_eV": 0.797}, {"method": "HSE06", "charge": -3, "stable_for_fermi_levels_eV": [0.28, 0.61], "net_spin_μB": 0, "structure": "One In lies on a 4-fold site of Sn, with 4 O at 2.41 to 2.43 Å. A 4-fold site of Sn is empty, 3.62 Å from the In.", "energy_eV": {"HSE06": 6457.448}, "of_which_Kumagai_Oba_correction_eV": 1.39, "nearest_atoms": ["In 0.96 0.95 1.21", "O 0.95 2.91 2.61", "O 0.95 -1.01 2.63", "O 2.94 0.95 2.61", "O -1.03 0.96 2.61", "O -0.96 -3.01 -2.50", "O -3.07 -0.91 -2.48", "O -0.94 1.15 -2.51", "O 1.17 -0.97 -2.48"], "next_state_found": {"method": "HSE06", "higher_by_eV": {"HSE06": 0.27}, "net_spin_μB": 0, "structure": "One In lies on a 4-fold site of Sn, with 4 O at 2.19 to 2.44 Å. A 4-fold site of Sn is empty, 3.70 Å from the In."}}], "search": {"charges_tried": [-5, -4, -3, -2, -1, 0, 1, 2], "r2SCAN_relaxations_in_the_small_cell": 464, "r2SCAN_relaxations_in_the_main_cell": 33, "HSE06_relaxations": 8}, "host_crystal": {"lattice": "relaxed in r²SCAN", "primitive_cell_Å": ["3.8076 0.0000 0.0000", "0.0000 3.8076 0.0000", "0.0000 0.0000 4.9395"], "atoms_Å": ["Sn 0.9519 0.9519 1.1471", "Sn 2.8557 2.8557 3.7924", "O 2.8557 0.9519 0.0000", "O 0.9519 2.8557 0.0000"], "static_permittivity_in_r2SCAN_xx_yy_zz": [20.8, 20.8, 11.6], "supercells": {"small": {"atoms": 72, "nearest_image_Å": 11.3}, "main": {"atoms": 120, "nearest_image_Å": 13, "matrix": [[-1, -2, 2], [2, 1, 2], [-2, 3, 0]], "k_point": [0.23, -0.23, -0.25]}, "large": {"atoms": 240, "nearest_image_Å": 17}}}, "notes_on_the_results": {"notes_with_values_in_HSE06_unless_they_name_another_method": ["In_Sn(+1) has a state whose carrier is too diffuse for this cell (34% of it is on the far half of the atoms), which isn't counted. As the cell gives it, it would be stable by up to 0.19 eV, so a level near that band may be missing.", "In_Sn(0) has a state whose carrier is too diffuse for this cell (34% of it is on the far half of the atoms), which isn't counted. As the cell gives it, it would be stable by up to 0.16 eV, so a level near that band may be missing."]}, "run_times": ["search of many r²SCAN relaxations, four at a time, in the small cell, 12 runs (71 to 72 atoms): 804 to 1,802 s each on 16 vCPUs (AMD EPYC, Intel Xeon).", "r²SCAN relaxation, in the main cell, 36 runs: 48 to 269 s each on 8 vCPUs (AMD EPYC, Intel Xeon).", "HSE06 band edges, in the primitive cell (4 atoms): 7 s on 32 vCPUs (AMD EPYC).", "r²SCAN band edges, in the primitive cell, 2 runs (4 atoms): 6 to 8 s each on 32 vCPUs (AMD EPYC).", "HSE06 relaxation, in the main cell, 9 runs: 6 to 13 s each on one H100.", "r²SCAN relaxation, in the large cell, 3 runs: 5 to 6 s each on one H100."]}